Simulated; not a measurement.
{"formula": "Pd2Pt3", "space_group": "I4/mmm", "property": "a calculation that gave no result", "of": {"calculation": "the spins' linear response", "settings": {"transition": "Curie", "functional": "r2SCAN"}}, "method": {"name": "the spins' linear response, for the crystal as relaxed in r²SCAN", "program": "dft"}, "notes": ["The remaining notes are on the crystal's structure and ground state.", "r²SCAN can give a metal moments that are too large, or that the real one lacks, and can choose the wrong order."], "caution": "The crystal's structure or ground state is in some doubt; see the notes after the results.", "structure": {"cell": {"a": 2.773, "c": 19.678}, "sites": [["Pd", "4e", 0, 0, 0.4001], ["Pt", "2a", 0, 0, 0], ["Pt", "4e", 0, 0, 0.1997]], "relaxed_in": "r²SCAN", "starting_structure": "a calculated one from the Alexandria database"}, "ground_state": {"method": "r²SCAN", "program": "dft", "energy_above_hull_meV_per_atom": 13, "magnetic_order": "ferromagnetic"}, "notes_on_the_results": {"notes": ["The calculation in r²SCAN gave no ordering temperature. In this calculation the moments die, so there is nothing to couple.", "The remaining notes are on the crystal's structure and ground state.", "The moments vanish in a run with spin–orbit coupling, so the magnetic order that is given may exist only without it."]}, "run_times": {"this_calculation": ["r²SCAN single point (5 atoms, 200 k-points, spin-polarised, light settings): 8 s on 4 vCPUs (AMD EPYC)."]}}